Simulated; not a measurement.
{"formula": "BaPtGeO6", "space_group": "P312", "property": "refractive index and optical absorption", "method": {"name": "r²SCAN by independent particles, moved to HSE06's gap, without excitons, local fields, phonons or spin–orbit coupling", "program": "dft", "known_error": "Our tests don't cover a spectrum that fails its checks."}, "notes": ["Optical spectrum by independent particles, in the DFT code with r²SCAN, without excitons, local fields, phonons or spin–orbit coupling. Every transition is moved up by 0.86 eV, which makes the least direct gap 0.95 eV, as in HSE06. That is also its band gap.", "The remaining notes are on the crystal's structure and ground state.", "The magnetic orders were compared without spin–orbit coupling, which is strong on Pt, and can change which is lowest.", "r²SCAN can choose the wrong magnetic order, or give one to a crystal that really has none."], "caution": "Some of these results are doubtful; see the notes after them.", "values": {"refractive_index_at_589_nm": null, "onset_of_direct_absorption_at_1_per_μm_eV": null}, "structure": {"cell": {"a": 5.116, "c": 5.823}, "sites": [["Ba", "1a", 0, 0, 0], ["Pt", "1d", "1/3", "2/3", 0.5], ["Ge", "1f", "2/3", "1/3", 0.5], ["O", "6l", 0.3864, 0.0074, 0.6849]], "relaxed_in": "r²SCAN", "starting_structure": "a calculated one from the Alexandria database"}, "ground_state": {"method": "r²SCAN", "program": "dft", "energy_above_hull_meV_per_atom": 101, "magnetic_order": "antiferromagnetic"}, "notes_on_the_results": {"notes": ["The unshifted direct gap is under 0.15 eV. The dipoles grow as one over that gap, and a shift doesn't shrink them, so the absorption near the edge can be far too high. So none of the figures in these notes is given as a value.", "The transition across r²SCAN's least direct gap is weak: its Kane energy 2|p|²/m is 0.13 eV, as a mean over polarisations (0.19 across c and 0.00 along c). No transition at that point up to 3.0 eV higher has a mean Kane energy of 1 eV. But absorption is strong just above that gap, from transitions at other k-points, so this one doesn't describe the edge, which is given no Kane energy.", "Averaged over polarisations, absorption reaches 1 per μm (10⁴ cm⁻¹) at 0.95 eV, which is at the band gap of 0.95 eV, and 10 per μm at 0.95 eV. At 589 nm (2.10 eV) it is 30 per μm.", "Some polarisation reaches 1 per μm at 0.95 eV, and at 1.38 eV all of them do, a spread of 0.43 eV. By axis, it is first reached at 0.95 eV across c and 1.38 eV along c.", "Up to 8 eV, the mean ε₂, smoothed by 0.1 eV, has 6 peaks, of which the lowest in energy and the most prominent are 13 at 1.1 eV, 5.7 at 2.1 eV, 5.0 at 5.9 eV and 4.1 at 7.4 eV.", "With the ions held, the mean permittivity is 9.57 in the static limit, for a long-wave index of 3.09 and a birefringence of 1.014. At 589 nm the mean refractive index is 2.21 (2.23 across c and 2.37 along c), with a birefringence of 0.142. That photon's energy lies above the direct gap, so the index there is the real part of a complex one, and can change fast with the wavelength. The mean index doesn't rise from 656 nm to 486, where it is 2.14 and 1.91, so it has no Abbe number.", "Sunlight (AM1.5G) offers 50.9 mA/cm² above the band gap of 0.95 eV, of which a film 500 nm thick on a mirror, with no reflection at its front, absorbs 50.8. With only the radiative loss of a perfect absorber with that gap, the film's efficiency would be 31.1%.", "The shift exceeds the gap that it corrects, so the strength of the absorption near the edge is uncertain. In a magnet one shift for all transitions is crude, and those within an ion's own shell, which colour many such crystals, are missing. If p, d or f levels of Pt form a band edge, spin–orbit coupling mixes them, which can brighten a weak or forbidden transition, though not one that parity forbids, and can shrink the spread between polarisations.", "HSE06 can hold up moments and open a false gap in a compound of a 4d or 5d metal that is really a metal, as many ruthenates and molybdates are.", "The remaining notes are on the crystal's structure and ground state.", "Without a U, the gap in r²SCAN of a compound with moments on an open d shell can be several times too narrow.", "By the formula's charges, its Pt has four 5d electrons, and in an octahedron spin–orbit coupling usually leaves such an ion with no moment (J = 0). So the real crystal may well have no moments on Pt, and no order of them. In our tests K₂OsBr₆ and Ba₂YIrO₆ kept their moments even with the coupling, though both are really non-magnetic (Warzanowski et al., doi:10.1103/PhysRevB.108.125120, 2023; and Hammerath et al., arXiv:1707.06027, 2017)."]}, "run_times": {"this_property": ["HSE06 single point with band energies, 3 runs (18 atoms, 32 k-points, spin-polarised): from 41 s (bands at 1 k-point) to 91 s (bands at 11 k-points) on 16 vCPUs (AMD EPYC), summing to 3.1 min.", "PBEsol+U single point, 6 runs (18 atoms, 12 k-points, spin-polarised): 8 to 12 s each on 4 vCPUs (AMD EPYC), summing to 62 s.", "PBEsol+U search for the lowest filling of the orbitals (18 atoms, 12 k-points, spin-polarised, light settings): 17 s on 4 vCPUs (AMD EPYC).", "r²SCAN single point with independent-particle optics (18 atoms, 500 k-points, 154 bands, k·p interpolation between the k-points, spin-polarised): 90 s on 16 vCPUs (AMD EPYC).", "r²SCAN single point with independent-particle optics (18 atoms, 500 k-points, 1 k-point for the optics, 42 empty bands, spin-polarised): 47 s on 16 vCPUs (AMD EPYC).", "Together these used 91 vCPU-minutes."]}}